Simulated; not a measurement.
{"formula": "TaNb2Te4Se2", "space_group": "P3m1", "property": "Bader charges", "method": {"name": "r²SCAN+rVV10, with Bader's analysis of the density", "program": "our DFT code", "known_error": "In our tests on over 100 crystals, our DFT code's and VASP's mean charges of an element differed by 0.01 e in the median, and by about 0.3 e at most, in perchlorates, where our DFT code's match a calculation with all the electrons."}, "notes": ["A Bader charge is not an oxidation state: in a salt it's usually smaller, and in an alloy it also counts how the atoms share the space.", "Our own script averages the atoms' charges, and gives any maximum of the density on a bond between two like atoms of a non-metal or metalloid to those atoms.", "Electrons between the atoms, as in an electride, count as an atom's unless the density has a maximum there.", "The values leave out spin–orbit coupling.", "The remaining notes are on the crystal's structure and ground state.", "r²SCAN+rVV10 can give a metal moments that are too large, or that the real one lacks, and can choose the wrong order."], "caution": "The crystal's structure or ground state is in some doubt; see the notes after the results.", "values": {"mean_charges_e": {"Ta": 1.68, "Nb": 1.18, "Te": -0.58, "Se": -0.86}, "mean_basin_volumes_Å3": {"Ta": 14.8, "Nb": 15.6, "Te": 33.3, "Se": 30.1}}, "structure": {"cell": {"a": 3.603, "c": 21.283}, "sites": [["Ta", "1a", 0, 0, 0], ["Nb", "1a", 0, 0, 0.3474], ["Nb", "1b", "1/3", "2/3", 0.6815], ["Te", "1a", 0, 0, 0.5941], ["Te", "1a", 0, 0, 0.769], ["Te", "1b", "1/3", "2/3", 0.2598], ["Te", "1b", "1/3", "2/3", 0.4347], ["Se", "1b", "1/3", "2/3", 0.0762], ["Se", "1b", "1/3", "2/3", 0.9237]], "relaxed_in": "r²SCAN+rVV10", "starting_structure": "a calculated one from the Alexandria database"}, "ground_state": {"method": "r²SCAN+rVV10", "program": "our DFT code", "energy_above_hull_meV_per_atom": 40, "magnetic_order": "antiferromagnetic", "kind_of_order_is_decided_in_this_method": false}, "notes_on_the_results": {"notes": ["The remaining notes are on the crystal's structure and ground state.", "The magnetic order is undecided, since the lowest states are too close to rank with confidence."]}, "run_times": {"this_property": ["Our DFT code, r²SCAN+rVV10 single point with Bader charges (18 atoms, 225 k-points, spin-polarised): 1.8 min on 16 vCPUs (AMD EPYC)."]}}